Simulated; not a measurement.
{"formula": "Bi2ZnCoO6", "space_group": "R3", "property": "refractive index and optical absorption", "method": {"name": "r²SCAN+U by independent particles, moved to HSE06's gap, without excitons, local fields, phonons or spin–orbit coupling", "program": "dft", "known_error": "In our test on pyrite, in which so large a shift was set by d levels, this method put the edge of absorption over 1 eV too high."}, "notes": ["The onsets share the error of HSE06's gap. We have no test on such magnets, and in our tests on 44 magnetic insulators of 3d metals HSE06 missed the measured gap by 0.7 eV on average.", "The remaining notes are on the crystal's structure and ground state.", "r²SCAN+U can choose the wrong magnetic order, or give one to a crystal that really has none."], "caution": "Some of these results are doubtful; see the notes after them.", "structure": {"cell": {"a": 5.473, "c": 13.743}, "sites": [["Bi", "3a", 0, 0, 0], ["Bi", "3a", 0, 0, 0.4871], ["Zn", "3a", 0, 0, 0.222], ["Co", "3a", 0, 0, 0.707], ["O", "9b", -0.0025, 0.4235, 0.4464], ["O", "9b", 0.091, 0.7245, 0.2866]], "relaxed_in": "r²SCAN+U (U = 2.3 eV on Co)", "starting_structure": "a calculated one from the Alexandria database"}, "values": {"refractive_index_at_long_wavelengths": 3.07, "electronic_permittivity": 9.44, "refractive_index_at_589_nm": 2.62, "refractive_index_at_589_nm_by_polarisation": {"across c": 2.68, "along c": 2.49}, "birefringence_at_long_wavelengths": 0.112, "birefringence_at_589_nm": 0.186, "abbe_number": null, "onset_of_direct_absorption_at_1_per_μm_eV": 1.11, "onset_above_band_gap_eV": 0.2, "onset_of_direct_absorption_at_10_per_μm_eV": 1.12, "direct_absorption_at_589_nm_per_μm": 16, "efficiency_of_an_ideal_solar_cell_0.5_μm_thick_by_direct_absorption_percent": 20.3}, "ground_state": {"method": "r²SCAN+U", "program": "dft", "energy_above_hull_meV_per_atom": 114, "magnetic_order": "antiferromagnetic"}, "notes_on_the_results": {"notes": ["The shift to HSE06's gap, of 0.63 eV, is probably set by d or f levels. It would then be false for the other transitions, and this spectrum far from the real one.", "Every transition is moved up by 0.63 eV, which makes the least direct gap 1.11 eV, as in HSE06. The band gap in HSE06 is 0.91 eV, and without phonons nothing is absorbed between the two.", "The transition across r²SCAN+U's least direct gap is weak: its Kane energy 2|p|²/m is 0.23 eV, as a mean over polarisations (0.00 across c and 0.69 along c). No transition at that point up to 3.0 eV higher has a mean Kane energy of 1 eV. But absorption is strong just above that gap, so the transition across the least direct gap doesn't describe the edge.", "Up to 8 eV, the mean ε₂, smoothed by 0.1 eV, has 5 peaks, of which the lowest in energy and the most prominent are 13 at 1.2 eV, 4.7 at 2.0 eV, 7.1 at 5.0 eV and 7.2 at 6.9 eV.", "Light of 589 nm lies above the direct gap, so the index there is the real part of a complex one, which we haven't tested and which can change fast with the wavelength. The mean index doesn't rise from 656 nm to 486, where it is 3.58 and 2.61, so it has no Abbe number.", "Sunlight (AM1.5G) offers 52.1 mA/cm² above the band gap of 0.91 eV, of which a film 500 nm thick on a mirror, with no reflection at its front, absorbs 36.0 by direct transitions. With only the radiative loss of a perfect absorber with that gap, a film's efficiency would be 20.3%. That is as uncertain as the absorption near the edge.", "The shift exceeds the gap that it corrects, so the strength of the absorption near the edge is uncertain. Where that absorption is strong, the index is uncertain too, even at long wavelengths. In a magnet one shift for all transitions is crude, and those within an ion's own shell, which colour many such crystals, are missing. If p, d or f levels of Bi form a band edge, spin–orbit coupling mixes them, which can brighten a weak or forbidden transition, though not one that parity forbids.", "If this gap lies between the filled and the empty d levels of Co, HSE06 may overstate it, since in pyrite it sets such levels over 1 eV farther apart than GW does (Zhang and Jiang, 2021, Front. Chem. 9, 747972). The onsets would then be too high, and the index too low.", "The remaining notes are on the crystal's structure and ground state.", "Where a spin is spread over several atoms, as here, the gap in r²SCAN+U was mostly from a tenth to nearly all of HSE06's in our tests."]}, "run_times": {"this_property": ["HSE06 single point with band energies (20 atoms, 32 k-points, bands at 3 k-points, spin-polarised): 96 s on 16 vCPUs (AMD EPYC).", "PBEsol+U single point (20 atoms, 16 k-points, spin-polarised): 11 s on 4 vCPUs (AMD EPYC).", "HSE06 single point (20 atoms, 32 k-points, spin-polarised): 48 s on 16 vCPUs (AMD EPYC).", "r²SCAN+U single point with independent-particle optics (20 atoms, 400 k-points, 160 bands, k·p interpolation between the k-points, spin-polarised): 2.3 min on 16 vCPUs (AMD EPYC).", "r²SCAN+U single point with independent-particle optics (20 atoms, 400 k-points, 1 k-point for the optics, 33 empty bands, spin-polarised): 74 s on 16 vCPUs (AMD EPYC).", "Together these used 96 vCPU-minutes."]}}